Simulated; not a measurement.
{"formula": "Ca2RhZrO6", "space_group": "P2_1/c", "property": "effective masses", "method": {"name": "r²SCAN without spin–orbit coupling or phonons, as the bare bands' conductivity masses, averaged over each edge's carriers at 300 K", "program": "The DFT code and BoltzTraP2 26.3.1", "known_error": "Our tests don't cover masses that fail their checks, or that are from a gap under 0.1 eV."}, "notes": ["Carrier masses, by BoltzTraP2 on the DFT code's bands in r²SCAN without spin–orbit coupling, whose gap is 0.05 eV. They are averaged over the carriers in all of a band edge's valleys at 300 K, with one relaxation time. Below, k is in the reciprocal axes of the conventional cell. The figures in these notes are only a guide, and aren't given as values.", "The remaining notes are on the crystal's structure and ground state.", "r²SCAN can choose the wrong magnetic order, or give one to a crystal that really has none."], "caution": "Some of these results are doubtful; see the notes after them.", "values": {"electron_mass_mₑ": null, "hole_mass_mₑ": null}, "structure": {"cell": {"a": 5.493, "b": 5.648, "c": 9.513, "beta": 124.97}, "sites": [["Ca", "4e", 0.2333, 0.0525, 0.7493], ["Rh", "2a", 0, 0, 0], ["Zr", "2d", 0.5, 0, 0.5], ["O", "4e", 0.1444, 0.211, 0.4496], ["O", "4e", 0.2415, 0.7037, 0.4475], ["O", "4e", 0.3389, 0.0298, 0.2427]], "relaxed_in": "r²SCAN", "starting_structure": "a calculated one from the Alexandria database"}, "ground_state": {"method": "r²SCAN", "program": "dft", "energy_above_hull_meV_per_atom": 34, "magnetic_order": "ferromagnetic"}, "notes_on_the_results": {"notes": ["Electrons, whose edge lies at a point near k = (0.5, 0.21, 0): 2.01 mₑ at 11° from the normal to the ab plane, 7.73 along b and 8.90 at 11° from a, with a harmonic mean of 4.05. Their density-of-states mass, that of one band with both spins which would hold as many carriers as all their valleys do, is 6.05 mₑ. At the edge's own wavevector, the next band of its spin lies 0.19 eV higher. Among the states within 0.1 eV of the edge, that vertical distance falls to zero. The other spin's edge lies about 1.70 eV higher.", "Holes, whose edge lies at the zone-boundary point k = (0.5, 0.5, 0): 2.43 mₑ along b, 3.50 along a and 9.63 normal to the ab plane, with a harmonic mean of 3.74. Their density-of-states mass, that of one band with both spins which would hold as many carriers as all their valleys do, is 4.14 mₑ. Two bands of one spin meet at the edge. The other spin's edge lies about 0.24 eV lower.", "With a gap under 0.1 eV the masses are unsure, since a slight error in the levels could close it, or change a light mass greatly.", "The remaining notes are on the crystal's structure and ground state.", "Without a U, the gap in r²SCAN of a compound with moments on an open d shell can be several times too narrow.", "The ground state leaves out spin–orbit coupling, which is strong on Rh, and can change or remove the moments, and with them the order and any gap."]}, "run_times": {"this_property": ["r²SCAN single point with band energies, 6 runs (20 atoms, 512 k-points, spin-polarised): from 44 s (bands at 12 k-points) to 95 s (bands at 320 k-points) on 16 vCPUs (AMD EPYC), summing to 7.0 min.", "BoltzTraP2, band interpolation and Boltzmann transport (20 atoms, 10 bands, 598 irreducible k-points): 29 s on 4 vCPUs (Intel Xeon).", "Together these used 1.9 vCPU-hours."]}}